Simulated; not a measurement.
{"formula": "Sr2PuZrN4", "space_group": "P2/m", "property": "band gap", "method": {"name": "HSE06, without phonons or spin–orbit coupling", "program": "dft", "known_error": "We have no test on such magnets, and in our tests on four magnetic dioxides of actinides HSE06 missed the measured gap by 0.3 eV on average."}, "notes": ["HSE06 with spin–orbit coupling isn't set up here for magnets.", "Spin–orbit coupling, which is left out, splits a partly filled f shell, and may change this gap markedly.", "Coordinates of k are in the reciprocal axes of the conventional cell.", "The remaining notes are on the crystal's structure and ground state.", "A partly filled 5f shell has several states in r²SCAN, and a calculation can end in one that is up to 0.1 eV per atom above the lowest, with another gap and another ranking of the magnetic orders. In our tests, r²SCAN's volumes for metals with moments on plutonium ran from 6% too small to 10% too large.", "The ground state's moments on plutonium are the spins alone, without the orbital moments that spin–orbit coupling brings. The real moments on plutonium, and their order, may be quite different, and in many such metals they vanish.", "DFT can miss strong correlation in the 5f bands of plutonium, so the real states at the Fermi level may be quite different.", "r²SCAN can give a metal moments that are too large, or that the real one lacks, and can choose the wrong order."], "caution": "The crystal's structure or ground state is in some doubt; see the notes after the results.", "structure": {"cell": {"a": 6.021, "b": 3.48, "c": 6.247, "beta": 108.56}, "sites": [["Sr", "1a", 0, 0, 0], ["Sr", "1e", 0.5, 0.5, 0], ["Pu", "1f", 0, 0.5, 0.5], ["Zr", "1g", 0.5, 0, 0.5], ["N", "2m", 0.2435, 0, 0.7004], ["N", "2n", 0.2727, 0.5, 0.2987]], "relaxed_in": "r²SCAN", "starting_structure": "a calculated one from the Alexandria database"}, "values": {"band_gap_eV": 0.62, "gap_type": "direct", "valence_top_at": "zone-boundary point k = (0.5, 0.5, −0.5)", "conduction_bottom_at": "zone-boundary point k = (0.5, 0.5, −0.5)", "least_direct_gap_eV": 0.62, "band_gap_with_spin_orbit_eV": null}, "ground_state": {"method": "r²SCAN", "program": "dft", "energy_above_hull_meV_per_atom": 19, "band_gap_eV": 0.0, "band_gap_with_spin_orbit_eV": 0.0, "magnetic_order": "ferromagnetic", "kind_of_order_is_decided_in_this_method": false}, "notes_on_the_results": {"notes": ["Both edges belong to the majority spin.", "The structure was relaxed as a metal's, since r²SCAN leaves it no gap.", "The remaining notes are on the crystal's structure and ground state.", "The magnetic order is undecided, since the lowest states are too close to rank with confidence.", "The gap depends on the order: in r²SCAN and on the same k-points, another state, with opposed spins and no net moment, has a gap of 0.28 eV.", "The ground state's bands, in r²SCAN, touch or overlap only slightly, and that functional can close a real gap."]}, "run_times": {"this_property": ["HSE06 single point with band energies, 3 runs (8 atoms, 128 k-points, spin-polarised): from 5.2 min (bands at 4 k-points) to 6.9 min (bands at 5 k-points) on 16 vCPUs (Intel Xeon), summing to 17 min.", "PBEsol+U single point, 2 runs (8 atoms, 30 k-points, spin-polarised): 10 to 13 s each on 4 vCPUs (Intel Xeon).", "PBEsol+U search for the lowest filling of the orbitals (8 atoms, 30 k-points, spin-polarised, light settings): 36 s on 4 vCPUs (Intel Xeon).", "Together these used 4.7 vCPU-hours."]}}